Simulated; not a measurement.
{"formula": "MnFe2O4", "space_group": "Fd-3m", "property": "relaxed structure and ground state", "method": {"name": "r²SCANh", "program": "dft", "in_general": "The crystal is relaxed with density functional theory in a plane-wave PAW code, using r²SCANh, a hybrid of r²SCAN with a tenth of exact exchange, with spin. DFT starts from a learned potential's guess (PET-MAD or PET-OMat) where that lies near the starting structure, and from the starting structure too where the guess goes far. A few collinear magnetic orders are tried wherever a moment survives, and the relaxation keeps the starting symmetry unless such an order lowers it. All this is at 0 K, for perfectly ordered crystals, without zero-point energy, spin–orbit coupling, a Hubbard U or long-range dispersion forces. Here r²SCAN relaxes each crystal first and searches its magnetic orders. r²SCANh then relaxes it again on a coarser k-mesh, and its energy is corrected to the usual mesh by the change that r²SCAN shows between the two. That leaves an error of about 2 meV per atom in an insulator, and up to 20 in a metal. Where both functionals give a crystal no moments and a gap of over 0.15 eV, and r²SCAN shows that the coarser mesh displaces its structure, that is corrected in the same way.", "caveats": ["It is calculated as a normal spinel, with all the Mn on the tetrahedral sites. Real samples are partly inverted."]}, "caution": "Some of these results are doubtful; see the notes after them.", "structure": {"origin_choice": 2, "cell": {"a": 8.478}, "sites": [["Mn", "8a", 0.125, 0.125, 0.125], ["Fe", "16d", 0.5, 0.5, 0.5], ["O", "32e", 0.2608, 0.2608, 0.2608]], "relaxed_in": "r²SCANh", "starting_structure": "a measured one from the Crystallography Open Database", "before_relaxation": {"space_group": "Fd-3m", "origin_choice": 2, "cell": {"a": 8.498}, "sites": [["Mn", "8a", 0.125, 0.125, 0.125], ["Fe", "16d", 0.5, 0.5, 0.5], ["O", "32e", 0.2639, 0.2639, 0.2639]]}}, "values": {"volume_Å3_per_atom": 10.88, "density_g_per_cm3": 5.03, "formation_energy_eV_per_atom": -1.93, "band_gap_eV": 1.11, "least_direct_gap_eV": 1.11, "magnetic_order": "ferrimagnetic", "net_spin_moment_μB_per_formula_unit": 5.0, "largest_atomic_spin_moment_μB": 3.98}, "measured": ["The calculation began from the structure of COD 1528316 (Antic et al., The Journal of Physical Chemistry B, 2004)."], "notes_on_the_results": {"notes": ["Relaxed MnFe₂O₄: space group Fd-3m, 14 atoms in the primitive cell, 10.88 Å³ per atom, 5.03 g/cm³", "Neighbours: Mn has 4 O at 1.99 Å [MnO₄ tetrahedron]. Fe has 6 O at 2.03 Å [FeO₆ octahedron, angles 85 to 95°]. O has 1 Mn at 1.99 Å and 3 Fe at 2.03 Å. The shortest Fe–Fe distance is 3.00 Å, Mn–Fe 3.51 Å and Mn–Mn 3.67 Å.", "Formation energy: −1.930 eV per atom, from antiferromagnetic δ-Mn (space group Im-3m, not its usual form), ferromagnetic bcc Fe (space group Im-3m) and O₂ molecules.", "Magnetism: ferrimagnetic, with a net moment of 5.00 μB per formula unit (μ₀M = 0.765 T). Spins are parallel out to 3.00 Å, and opposed in all of the Fe–Mn pairs at 3.51 Å and in none of the Mn–Mn pairs at 3.67 Å. The moments within atomic spheres, whose radii are about 0.4 of each atom's shortest bond and so grow with it, are Mn −3.89, Fe 3.98, O 0.26 μB. r²SCAN searched the magnetic orders from ten collinear starts. r²SCANh ran two states with opposed spins, and the lowest was then relaxed in it, as were parallel spins. In r²SCANh it lies 198 meV per Mn or Fe atom below them. In r²SCAN itself, the best order with opposed spins lies 288 meV per Mn or Fe atom below parallel spins.", "r²SCAN had relaxed the crystal to 10.81 Å³ per atom.", "The first relaxation, in r²SCAN, ended with no gap, so r²SCANh was also started from the starting structure. That start ended within 4 meV per atom of the first, which is too near to rank them on these k-meshes. The first one's result is given.", "Band gap (r²SCANh): 1.11 eV, direct, at Γ. Both edges belong to the minority spin. On this structure r²SCAN's gap is 0.10 eV, and direct."]}, "run_times": {"this_calculation": ["r²SCAN single point, 37 runs (spin-polarised): from 8 s (14 atoms, 4×4×4 k-mesh) to 53 s (14 atoms, 8×8×8 k-mesh) on 4 vCPUs, summing to 14 min.", "r²SCAN single point, 3 runs (28 atoms, 64 k-points, spin-polarised, light settings): 26 to 77 s each on 16 vCPUs, summing to 2.7 min.", "r²SCAN relaxation, 3 runs (14 atoms, spin-polarised): from 19 s (6×6×6 k-mesh, 4 steps) to 41 s (5×5×5 k-mesh, 7 steps) on 16 vCPUs (Intel Xeon), summing to 89 s.", "r²SCAN+U single point, 13 runs (spin-polarised): from 6 s (14 atoms, 4×4×4 k-mesh, light settings) to 25 s (28 atoms, 32 k-points, light settings) on 4 vCPUs, summing to 3.0 min.", "r²SCAN+U single point (28 atoms, 32 k-points, spin-polarised, light settings): 24 s on 16 vCPUs (Intel Xeon).", "r²SCANh single point, 11 runs (14 atoms, 4×4×4 k-mesh, spin-polarised): 30 s to 2.5 min each on 16 vCPUs, summing to 14 min.", "PBEsol+U single point, 5 runs (14 atoms, 16 k-points, spin-polarised): 3 to 5 s each on 4 vCPUs (Intel Xeon), summing to 20 s.", "r²SCANh relaxation, 5 runs (14 atoms, 4×4×4 k-mesh, spin-polarised): from 2.4 min to 4.8 min (both of those: 4 steps) on 16 vCPUs (Intel Xeon), summing to 17 min.", "r²SCAN single point with band energies (14 atoms, 9×9×9 k-mesh, bands at 68 k-points, spin-polarised): 18 s on 16 vCPUs (Intel Xeon).", "r²SCAN single point with band energies (14 atoms, 9×9×9 k-mesh, bands at 2 k-points, spin-polarised): 29 s on 4 vCPUs (Intel Xeon).", "Together these used 11 vCPU-hours."]}}